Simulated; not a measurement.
{"step": "Al(Me-amd)(CH3)* → Al(Me-amd)* + CH3*", "abbreviations": {"Me-amd": "N,N'-dimethylacetamidinate, C4H9N2"}, "face": "Ni(111)", "about": "Part of a network of reactions for the thermal atomic layer deposition of Ni on itself. The slab was cut from the crystal at rev-vdW-DF2's lattice (a = 3.497 Å), and is 6.1 Å thick, with its lowest 50% of atoms held. It's a magnet in rev-vdW-DF2, with up to 0.7 μB on an atom, and the learned potentials that proposed its structures take no spin. In rev-vdW-DF2's tests of this slab with Cl, CO and an adatom, a finer k-mesh than the energies' moved an energy of adsorption by up to 0.01 eV (0.8%), a wider cell (where the site was the same) by 0.007 eV (0.4%), and more held layers by 0.01 eV (0.6%), where the percentages are of those energies' mean size. r²SCAN+rVV10 makes the clean slab a stronger magnet than rev-vdW-DF2 does (0.81 μB an atom against 0.65), and can stand apart on it: counted from CH₄ and H₂, it puts a C atom 0.48 eV higher, against at most 0.13 on the pure metals without spin.", "method": "Plane-wave PAW DFT in our DFT code. rev-vdW-DF2 made the structures and vibrations, from starts that learned potentials proposed, and r²SCAN+rVV10, optB88-vdW and RPBE are single points on those structures. optB88-vdW is close kin to rev-vdW-DF2, so their agreement shows little, and RPBE has no dispersion, so it binds large fragments too weakly. A star marks what is adsorbed. Each fragment is alone in its cell on a clean face, where a film that grows is crowded and rough. Energies are electronic, with no zero-point energy unless they say so. The slab is Ni64, with its lowest 32 atoms held, in a cell of 0.85 nm² by 25 Å, with a dipole correction. Its k-mesh is 2×2 shifted for structures and 3×3 shifted for energies, which are extrapolated from a Gaussian smearing of 0.2 eV. Each energy had a search for lower electronic states. rev-vdW-DF2's also tested for a magnet, and the other methods have spin only where it found one. Wavenumbers are with the slab held still, so by the reduced mass the stretch of a bond to one of its atoms is too low, by up to about half where that atom is much the lighter. Reactants and products are each at their lowest found, and apart, from runs that aren't among those timed here. Atoms count as bonded within 1.22 times the sum of their covalent radii plus 0.1 Å, and hollows of different stacking aren't told apart.", "search": "The learned potential PET-MAD began 18 scans and 40 guesses with the bonds half made, and refined the lowest, which it also tried at 24 other places. Another learned potential climbed from 32 copies of the lowest tops. DFT tried 1 of the lowest paths, and a lower one may exist. Moves between sites and conformers are taken to be faster than the step. One calculator jumped between all these structures, which is the likely cause of any warning on its trajectory's energy.", "known_errors": ["Against 15 barriers of small molecules on Ru, Rh, Ir and NiAl, derived from measurements (three are those of functionals that match molecular beams, one of them RPBE), the mean absolute error was 0.41 eV (46% of the mean size) in rev-vdW-DF2, 0.50 (55%) in r²SCAN+rVV10, 0.35 (39%) in optB88-vdW and 0.16 (18%) in RPBE. On average rev-vdW-DF2 put the 7 from the gas 0.56 eV (77%) too low, the 5 splittings on the surface 0.29 eV (31%) too low and the 3 recombinations 0.28 eV (22%) too high. In rev-vdW-DF2, 29 differences between them of over 0.2 eV (0.87 on average) were 58% off, and 86% had the right sign. So rev-vdW-DF2 missed our pass mark (0.2 eV and 25%, with differences under 50% off and 85% right in sign). RPBE met it. Trends between faces are barely tested. No measured case had a halogen, a precursor or a large ligand, or was on Mo or a silicide.", "In all 26 whole reactions that were checked against tabulated enthalpies (of metal halides, carbonyls and RuO₄), all four methods put the way from the gaseous precursor to the film too far uphill, by a mean 1.6 to 1.9 eV a molecule (47% to 57% of the mean size). Their spread doesn't show this error, and how it's shared among the steps is unknown.", "A random 162 steps were searched again on PET-MAD alone, about three times as hard and from another seed. In rev-vdW-DF2 its top was over 0.1 eV lower (about 14% of a typical barrier) in 24, and that much higher in 11. Only 10 of the lower ones were converged saddles that lead to the products, and those were at most 0.5 eV lower.", "As a test of the program alone, VASP made r²SCAN+rVV10 single points on the same structures for 1099 steps of smaller fragments without spin. Its barriers differed from our DFT code's by a mean 0.004 eV (0.6% of their mean size), and by at most 0.03."], "outcome": "The top is a saddle that was converged on DFT's forces, with a negative curvature along its mode. DFT relaxations from its two sides gave the structures before and after it. Those could stop at 0.05 eV/Å, so either may be a shelf and no true minimum.", "top_above_the_reactants_eV": {"rev-vdW-DF2": 0.4, "r²SCAN+rVV10": 0.44, "optB88-vdW": 0.42, "RPBE": -0.31, "range": "0.75 eV, 191% of their mean size (0.04 eV without RPBE)"}, "reaction_energy_eV": {"rev-vdW-DF2": -0.01, "r²SCAN+rVV10": 0.05, "optB88-vdW": 0.07, "RPBE": -0.75, "range": "0.82 eV, 373% of their mean size (0.08 eV without RPBE)", "signs": "differ, but only by RPBE's"}, "rates": {"about": "By transition-state theory, at kT/h over the highest in free energy of the top and the two sides, with no tunnelling, diffusion or count of equivalent paths. Where two fragments meet, a constant is per site, and is to be multiplied by both coverages. The adsorbate's atoms vibrate harmonically on a rigid slab, with imaginary modes and those under 50 cm⁻¹ raised to that, which understates the entropy of what is loosely bound.", "°C": [200, 300, 400], "forward": {"rev-vdW-DF2_zero_point_change_to_the_top_eV": -0.02, "rev-vdW-DF2_prefactor_over_the_top_at_300_°C_per_s": "5.3e+14", "log10_rate_constant_per_s": {"rev-vdW-DF2": [10.6, 11.4, 11.9], "r²SCAN+rVV10": [10.2, 11.1, 11.7], "optB88-vdW": [10.4, 11.3, 11.8], "RPBE": [13.0, 13.1, 13.1], "range": [2.8, 2.0, 1.4], "range_without_RPBE": [0.4, 0.3, 0.2]}}, "backward": {"rev-vdW-DF2_zero_point_change_to_the_top_eV": 0.02, "rev-vdW-DF2_prefactor_over_the_top_at_300_°C_per_s": "3.8e+12", "log10_rate_constant_per_s": {"rev-vdW-DF2": [8.0, 8.8, 9.4], "r²SCAN+rVV10": [8.2, 9.0, 9.5], "optB88-vdW": [8.6, 9.3, 9.8], "RPBE": [2.5, 4.0, 5.0], "range": [6.1, 5.3, 4.8], "range_without_RPBE": [0.6, 0.5, 0.4]}}}, "in_rev-vdW-DF2": {"apart": {"Al(Me-amd)(CH3)*": "Al to 3 Ni; N to 1 Ni (×2); C to 1 Ni", "Al(Me-amd)*": "Al to 3 Ni", "CH3*": "C to 3 Ni"}, "along_the_path": {"before": {"eV_against_the_top_on_the_structures_mesh": -0.08, "parting_Al1–C2_Å": 2.16, "bonded": "Al to 3 Ni; C to 1 Ni"}, "top": {"eV_against_the_top_on_the_structures_mesh": 0.0, "parting_Al1–C2_Å": 2.49, "bonded": "Al to 3 Ni; C to 1 Ni"}, "after": {"eV_against_the_top_on_the_structures_mesh": -0.04, "parting_Al1–C2_Å": 3.02, "bonded": "Al to 3 Ni; C to 2 Ni; H to 1 Ni"}}, "at_the_top": {"bonds_to_the_slab_Å": {"Al1–Ni(s)": [2.35, 2.38, 2.4], "C2–Ni(s)": [2.02]}, "own_bonds_Å": {"Al1–C2": 2.49, "Al1–N10": 1.93, "C6–N10": 1.45, "Al1–C11": 2.34, "N10–C11": 1.34, "C11–C12": 1.49, "Al1–N16": 1.93, "C11–N16": 1.34, "N16–C17": 1.45}, "bader_charge_e": 0.89, "bader_charges_e": {"Al1": 2.1, "C2": -0.37, "C6": 0.36, "N10": -1.35, "C11": 0.97, "C12": 0.01, "N16": -1.35, "C17": 0.36}, "work_function_eV": {"clean": 5.33, "with_it": 3.37}, "d_band_centre_of_the_bonded_atoms_when_clean_eV": -1.46, "moment_of_the_cell_μB": {"clean": 41.45, "with_it": 40.18}, "largest_move_of_a_slab_atom_Å": 0.19, "wavenumbers_cm-1": "89i 43 44 56 60 85 87 96 111 127 140 166 203 205 231 263 277 326 391 514 558 584 588 654 687 799 933 1009 1062 1086 1106 1125 1136 1225 1250 1334 1346 1381 1391 1400 1415 1426 1437 1440 1441 1445 1494 1506 2611 2828 2894 2898 2941 2945 2948 2958 2989 2991 3014 3054", "structure_Å": "Al1 0.00 0.00 1.91; C2 -2.32 -0.92 1.98; H3 -2.11 -0.14 2.75; H4 -3.44 -0.83 1.94; H5 -2.13 -1.90 2.44; C6 1.59 -2.02 3.78; H7 2.66 -1.79 3.85; H8 1.46 -2.78 3.00; H9 1.26 -2.47 4.74; N10 0.80 -0.87 3.43; C11 0.81 0.31 4.07; C12 1.61 0.61 5.30; H13 1.08 1.31 5.95; H14 2.56 1.09 5.00; H15 1.86 -0.30 5.85; N16 0.07 1.21 3.41; C17 -0.01 2.61 3.75; H18 0.98 3.10 3.75; H19 -0.62 3.11 2.98; H20 -0.48 2.78 4.73; Ni(s) -1.40 -0.78 0.19; Ni(s) -0.11 1.40 -0.03; Ni(s) 1.15 -0.78 -0.03"}}, "notes": ["In RPBE the top lies below the reactants or the products, so the barrier is only the rise to the higher of those."], "run_times": ["a search for a fragment's poses with the learned potential PET-MAD (84 atoms): 1,120 s on 16 vCPUs (Intel Xeon).", "a search for a step's saddles with the learned potential PET-MAD (84 atoms): 1,837 s on 16 vCPUs (AMD EPYC).", "rev-vdW-DF2 search for a saddle and its ends in our DFT code, with the learned potential PET-MAD choosing the steps (84 atoms): 966 s on 16 vCPUs (AMD EPYC).", "rev-vdW-DF2 relaxation of a slab in our DFT code (64 atoms): 78 s on 16 vCPUs (AMD EPYC).", "rev-vdW-DF2 single point on a slab in our DFT code, with a search for lower electronic states, 3 runs (64 to 84 atoms): 123 to 237 s each on 16 vCPUs (AMD EPYC).", "r²SCAN+rVV10 single point on a slab in our DFT code, with a search for lower electronic states, 2 runs (64 to 84 atoms): 832 to 859 s each on 16 vCPUs (AMD EPYC, Intel Xeon).", "optB88-vdW single point on a slab in our DFT code, with a search for lower electronic states, 2 runs (64 to 84 atoms): 300 to 463 s each on 16 vCPUs (AMD EPYC, Intel Xeon).", "RPBE single point on a slab in our DFT code, with a search for lower electronic states, 2 runs (64 to 84 atoms): 132 to 187 s each on 16 vCPUs (AMD EPYC, Intel Xeon).", "searches for saddles and their ends with a learned potential, and not DFT (84 atoms): 26 s on one shared H100.", "rev-vdW-DF2 force constants of an adsorbate by finite differences in our DFT code, 4 runs (84 atoms): 1,297 to 1,786 s each on 16 vCPUs (AMD EPYC, Intel Xeon)."]}